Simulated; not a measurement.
{"formula": "Ba2CaAl2As4", "space_group": "C2/m", "property": "infrared spectrum", "method": {"name": "r²SCAN+rVV10, from the harmonic vibrations at Γ and the Born charges, with the response to a field in r²SCAN", "program": "dft", "known_error": "In our tests of r²SCAN on 200 measured infrared and Raman lines of 41 crystals, half of the frequencies were within 1.6% and nine in ten within 7%, soft ones worst, but no intensity was compared with a measurement."}, "notes": ["By symmetry, the optical modes are 8Ag + 4Bg, seen in Raman spectra alone; and 4Au + 8Bu, seen in infrared spectra alone.", "Only a few kinds of bond are examined in naming a mode's motion, so it may also stretch others.", "The lines are at their harmonic, transverse frequencies. Stability away from Γ wasn't calculated. Intensities are areas, averaged over directions and for a mole of the formula as it's written. A relative one has the largest as 100, and is null where symmetry forbids the line. Brackets give the direction of the field that is absorbed. Only the main shares of the kinetic energy are given."], "caution": "Some of these results are doubtful; see the notes after them.", "structure": {"cell": {"a": 15.914, "b": 4.129, "c": 7.767, "beta": 109.65}, "sites": [["Ba", "4i", 0.1235, 0, 0.5445], ["Ca", "2a", 0, 0, 0], ["Al", "4i", 0.3296, 0, 0.0231], ["As", "4i", 0.2106, 0, 0.181], ["As", "4i", 0.475, 0, 0.2502]], "relaxed_in": "r²SCAN+rVV10", "starting_structure": "a calculated one from the Alexandria database"}, "values": {"infrared_active_lines": 12, "strongest_line_cm-1": 263, "its_intensity_km_per_mol": 618, "total_intensity_km_per_mol": 3187, "highest_polar_longitudinal_frequency_cm-1": 388, "lines": [{"frequency_cm-1": 56, "symmetry": "Bg", "relative_intensity": null, "raman_active": true, "kinetic_energy": "Ba 98%"}, {"frequency_cm-1": 73, "symmetry": "Ag", "relative_intensity": null, "raman_active": true, "kinetic_energy": "Ba 93%"}, {"frequency_cm-1": 77, "symmetry": "Bu (⊥ b)", "relative_intensity": 5, "raman_active": false, "kinetic_energy": "As 40%, Ba 38%"}, {"frequency_cm-1": 81, "symmetry": "Au (∥ b)", "relative_intensity": 17, "raman_active": false, "kinetic_energy": "Ba 51%, As 37%"}, {"frequency_cm-1": 92, "symmetry": "Ag", "relative_intensity": null, "raman_active": true, "kinetic_energy": "Ba 75%, As 23%"}, {"frequency_cm-1": 98, "symmetry": "Bu (⊥ b)", "relative_intensity": 37, "raman_active": false, "kinetic_energy": "As 53%, Ba 39%"}, {"frequency_cm-1": 105, "symmetry": "Bg", "relative_intensity": null, "raman_active": true, "kinetic_energy": "As 88%"}, {"frequency_cm-1": 108, "symmetry": "Au (∥ b)", "relative_intensity": 4, "raman_active": false, "kinetic_energy": "As 74%, Ca 16%"}, {"frequency_cm-1": 117, "symmetry": "Ag", "relative_intensity": null, "raman_active": true, "kinetic_energy": "As 81%"}, {"frequency_cm-1": 122, "symmetry": "Bu (⊥ b)", "relative_intensity": 37, "raman_active": false, "kinetic_energy": "As 54%, Ba 39%"}, {"frequency_cm-1": 125, "symmetry": "Ag", "relative_intensity": null, "raman_active": true, "kinetic_energy": "As 78%"}, {"frequency_cm-1": 135, "symmetry": "Bg", "relative_intensity": null, "raman_active": true, "kinetic_energy": "As 97%"}, {"frequency_cm-1": 155, "symmetry": "Bu (⊥ b)", "relative_intensity": 51, "raman_active": false, "kinetic_energy": "Ca 77%, As 22%"}, {"frequency_cm-1": 165, "symmetry": "Ag", "relative_intensity": null, "raman_active": true, "kinetic_energy": "As 89%"}, {"frequency_cm-1": 181, "symmetry": "Bu (⊥ b)", "relative_intensity": 8, "raman_active": false, "kinetic_energy": "As 92%"}, {"frequency_cm-1": 188, "symmetry": "Ag", "relative_intensity": null, "raman_active": true, "kinetic_energy": "As 97%"}, {"frequency_cm-1": 199, "symmetry": "Au (∥ b)", "relative_intensity": 68, "raman_active": false, "kinetic_energy": "Ca 74%, As 25%"}, {"frequency_cm-1": 218, "symmetry": "Bu (⊥ b)", "relative_intensity": 44, "raman_active": false, "kinetic_energy": "Ca 79%, As 18%"}, {"frequency_cm-1": 236, "symmetry": "Ag", "relative_intensity": null, "raman_active": true, "kinetic_energy": "Al 89%", "motion": "stretches Al–As"}, {"frequency_cm-1": 263, "symmetry": "Au (∥ b)", "relative_intensity": 100, "raman_active": false, "kinetic_energy": "Al 79%, As 20%", "motion": "stretches Al–As"}, {"frequency_cm-1": 268, "symmetry": "Bg", "relative_intensity": null, "raman_active": true, "kinetic_energy": "Al 86%", "motion": "stretches Al–As"}, {"frequency_cm-1": 294, "symmetry": "Bu (⊥ b)", "relative_intensity": 55, "raman_active": false, "kinetic_energy": "Al 77%, As 16%", "motion": "stretches Al–As"}, {"frequency_cm-1": 369, "symmetry": "Bu (⊥ b)", "relative_intensity": 89, "raman_active": false, "kinetic_energy": "Al 82%, As 16%", "motion": "stretches Al–As"}, {"frequency_cm-1": 383, "symmetry": "Ag", "relative_intensity": null, "raman_active": true, "kinetic_energy": "Al 86%", "motion": "stretches Al–As"}]}, "ground_state": {"method": "r²SCAN+rVV10", "program": "dft", "energy_above_hull_meV_per_atom": 5, "magnetic_order": "none"}, "notes_on_the_results": {"notes": ["The second strongest line, at 369 cm⁻¹, is 89% as strong as the strongest, so a small error could make them change places.", "The Born charges, as means over directions and each element's atoms, are 2.79 for Ba, 2.20 for Ca, 2.05 for Al and −2.97 for As. A line's dipole needn't follow from the mean Born charges, since their principal values run from 2.27 to 3.42 for Ba, from 1.24 to 3.15 for Ca, from 0.97 to 2.71 for Al and from −3.66 to −2.39 for As.", "The remaining notes are on the crystal's structure and ground state.", "At its size, the gap in r²SCAN+rVV10 is typically 20 to 40% too narrow, by our tests, and can be under half the real one."]}, "run_times": {"this_property": ["r²SCAN+rVV10 finite-difference Γ-point phonons with their ground state (9 atoms, 160 k-points): 1.9 min on 16 vCPUs (AMD EPYC).", "r²SCAN DFPT permittivity and Born charges with their ground state (9 atoms, 160 k-points, further k-points of its own for the field's response): 68 s on 16 vCPUs (AMD EPYC).", "Together these used 49 vCPU-minutes."]}}